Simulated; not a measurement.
{"series": "Crystals of M(C8H7)(CO)3 (C8H7 is C1=Cc2ccc[c-]2C1)", "what_changes": "the metal M, or the crystal's form", "about": "These values are gathered from the members' own records, and the series may have further members that aren't given here. A pair of members is compared in the methods that have both. The methods disagree on it if two put it in opposite orders, each by more than any stated margin, and it's otherwise too close to tell if one is within that margin. Signs are counted likewise. A percentage is null where the mean size is within the margin. Agreement between methods doesn't show that they're right.", "quantities": [{"quantity": "the static energy of sublimation, in kJ/mol", "methods_and_checks": ["Plane-wave PAW DFT in VASP 6.6.1, at 520 eV, without spin–orbit coupling. rev-vdW-DF2 relaxed the crystal, with its cell and in its starting symmetry unless a mode at Γ proved clearly unstable, and the free molecule. r²SCAN-D4, r²SCAN+rVV10 and, in all but the dearest crystals, PBE0-D4 are single points on those structures. The compound is taken to stay this crystal and to evaporate whole: melting, other crystal forms, the loss of a ligand and decomposition weren't calculated, so a value doesn't show that it can be sublimed. In a check against measurements, rev-vdW-DF2 met our marks for enthalpies and temperatures, but missed our mark for changes between like compounds. They're mostly halides, carbonyls, cyclopentadienyls and β-diketonates, with no amide or alkoxide. Some vibrations, single points and gases' shapes were redone after its first scores. On 69 measured crystals the enthalpy's mean error was 13% in rev-vdW-DF2, 13% in r²SCAN-D4, 19% in r²SCAN+rVV10 and 11% in PBE0-D4, with biases of +8%, +3%, +17% and +3%. Part of that is the measurements', as two of one compound differ by 13% on average, in the 39 that have several. In rev-vdW-DF2 the change between 92 like pairs was off by 14 kJ/mol (81% of its mean size), with the right sign in 40 of the 53 changes of 10 kJ/mol or more. On 29, the kelvins at which a measured pressure is reached were off by 8%, 12%, 8% and 12%, in that order of methods, and the pressures by a mean 1.0, 1.6, 1.0 and 1.7 powers of ten. For the 16 metal-organics, hypothetical packings included, log10 of the calculated pressure over the measured one averaged +1.2, +1.9, +0.1 and +2.4, and 9 M(acac)3's entropies of sublimation were 12 to 20% too high, which r²SCAN+rVV10's high enthalpies offset. Hypothetical packings were off by 24% in 25 enthalpies and 15% in 6 temperatures, in rev-vdW-DF2. The worst temperature, ZrBr4's, was off by -44%."], "members": [{"member": "Mn(C8H7)(CO)3 in P-1, hypothetical, packed as its analogue in COD 4060607", "note": "Free Mn(C8H7)(CO)3 has 1 mode under 15 cm⁻¹ in size. Unless it's only a group's turning, such a mode swings too far in the harmonic model, and each may overstate the pressure two to four times.", "rev-vdW-DF2": 94.9, "r²SCAN-D4": 89.2, "r²SCAN+rVV10": 101.6, "PBE0-D4": 84.2}, {"member": "Re(C8H7)(CO)3 in P-1, COD 4060607", "note": "Free Re(C8H7)(CO)3 has 1 mode under 15 cm⁻¹ in size. Unless it's only a group's turning, such a mode swings too far in the harmonic model, and each may overstate the pressure two to four times.", "rev-vdW-DF2": 104.6, "r²SCAN-D4": 99.7, "r²SCAN+rVV10": 112.5, "PBE0-D4": 99.8}], "agreement": {"margin": 2.0, "all methods": {"on_each_member's_sign": {"agree": 2, "disagree": 0}, "on_each_pair's_order": {"agree": 1, "disagree": 0}}, "r²SCAN-D4 against rev-vdW-DF2": {"on_each_member's_sign": {"agree": 2, "disagree": 0}, "on_each_pair's_order": {"agree": 1, "disagree": 0}, "mean_difference": -5.3, "mean_absolute_difference_as_percent_of_the_mean_size": 5.3, "mean_absolute_difference_in_changes_between_members_as_percent_of_their_mean_size": 8.2}, "r²SCAN+rVV10 against rev-vdW-DF2": {"on_each_member's_sign": {"agree": 2, "disagree": 0}, "on_each_pair's_order": {"agree": 1, "disagree": 0}, "mean_difference": 7.3, "mean_absolute_difference_as_percent_of_the_mean_size": 7.3, "mean_absolute_difference_in_changes_between_members_as_percent_of_their_mean_size": 12.4}, "PBE0-D4 against rev-vdW-DF2": {"on_each_member's_sign": {"agree": 2, "disagree": 0}, "on_each_pair's_order": {"agree": 1, "disagree": 0}, "mean_difference": -7.75, "mean_absolute_difference_as_percent_of_the_mean_size": 7.8, "mean_absolute_difference_in_changes_between_members_as_percent_of_their_mean_size": 60.8}}}, {"quantity": "the temperature at which the crystal's vapour pressure is 133 Pa, in K", "methods_and_checks": ["Plane-wave PAW DFT in VASP 6.6.1, at 520 eV, without spin–orbit coupling. rev-vdW-DF2 relaxed the crystal, with its cell and in its starting symmetry unless a mode at Γ proved clearly unstable, and the free molecule. r²SCAN-D4, r²SCAN+rVV10 and, in all but the dearest crystals, PBE0-D4 are single points on those structures. The compound is taken to stay this crystal and to evaporate whole: melting, other crystal forms, the loss of a ligand and decomposition weren't calculated, so a value doesn't show that it can be sublimed. Every method shares rev-vdW-DF2's harmonic vibrations. The crystal has no thermal expansion or disorder, which overstates the entropy of sublimation and the pressure. The gas is ideal, with one conformer and any mirror image. Above its melting point the real pressure is the liquid's, which is lower. In a check against measurements, rev-vdW-DF2 met our marks for enthalpies and temperatures, but missed our mark for changes between like compounds. They're mostly halides, carbonyls, cyclopentadienyls and β-diketonates, with no amide or alkoxide. Some vibrations, single points and gases' shapes were redone after its first scores. On 69 measured crystals the enthalpy's mean error was 13% in rev-vdW-DF2, 13% in r²SCAN-D4, 19% in r²SCAN+rVV10 and 11% in PBE0-D4, with biases of +8%, +3%, +17% and +3%. Part of that is the measurements', as two of one compound differ by 13% on average, in the 39 that have several. In rev-vdW-DF2 the change between 92 like pairs was off by 14 kJ/mol (81% of its mean size), with the right sign in 40 of the 53 changes of 10 kJ/mol or more. On 29, the kelvins at which a measured pressure is reached were off by 8%, 12%, 8% and 12%, in that order of methods, and the pressures by a mean 1.0, 1.6, 1.0 and 1.7 powers of ten. For the 16 metal-organics, hypothetical packings included, log10 of the calculated pressure over the measured one averaged +1.2, +1.9, +0.1 and +2.4, and 9 M(acac)3's entropies of sublimation were 12 to 20% too high, which r²SCAN+rVV10's high enthalpies offset. Hypothetical packings were off by 24% in 25 enthalpies and 15% in 6 temperatures, in rev-vdW-DF2. The worst temperature, ZrBr4's, was off by -44%."], "members": [{"member": "Mn(C8H7)(CO)3 in P-1, hypothetical, packed as its analogue in COD 4060607", "note": "Free Mn(C8H7)(CO)3 has 1 mode under 15 cm⁻¹ in size. Unless it's only a group's turning, such a mode swings too far in the harmonic model, and each may overstate the pressure two to four times.", "rev-vdW-DF2": 326.0, "r²SCAN-D4": 305.0, "r²SCAN+rVV10": 351.0, "PBE0-D4": 287.0}, {"member": "Re(C8H7)(CO)3 in P-1, COD 4060607", "note": "Free Re(C8H7)(CO)3 has 1 mode under 15 cm⁻¹ in size. Unless it's only a group's turning, such a mode swings too far in the harmonic model, and each may overstate the pressure two to four times.", "rev-vdW-DF2": 355.0, "r²SCAN-D4": 337.0, "r²SCAN+rVV10": 384.0, "PBE0-D4": 338.0}], "agreement": {"margin": 5.0, "all methods": {"on_each_member's_sign": {"agree": 2, "disagree": 0}, "on_each_pair's_order": {"agree": 1, "disagree": 0}}, "r²SCAN-D4 against rev-vdW-DF2": {"on_each_member's_sign": {"agree": 2, "disagree": 0}, "on_each_pair's_order": {"agree": 1, "disagree": 0}, "mean_difference": -19.5, "mean_absolute_difference_as_percent_of_the_mean_size": 5.7, "mean_absolute_difference_in_changes_between_members_as_percent_of_their_mean_size": 10.3}, "r²SCAN+rVV10 against rev-vdW-DF2": {"on_each_member's_sign": {"agree": 2, "disagree": 0}, "on_each_pair's_order": {"agree": 1, "disagree": 0}, "mean_difference": 27.0, "mean_absolute_difference_as_percent_of_the_mean_size": 7.9, "mean_absolute_difference_in_changes_between_members_as_percent_of_their_mean_size": 13.8}, "PBE0-D4 against rev-vdW-DF2": {"on_each_member's_sign": {"agree": 2, "disagree": 0}, "on_each_pair's_order": {"agree": 1, "disagree": 0}, "mean_difference": -28.0, "mean_absolute_difference_as_percent_of_the_mean_size": 8.2, "mean_absolute_difference_in_changes_between_members_as_percent_of_their_mean_size": 75.9}}}]}